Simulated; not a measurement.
{"formula": "Ba2AgTeO6", "space_group": "Fm-3m", "property": "plasma frequency and Fermi velocity", "method": {"name": "r²SCAN", "program": "The DFT code and BoltzTraP2 26.3.1", "known_error": "In our tests on 28 metals, its plasma frequencies missed the measured ones by 13% in the median and were mostly too high, most of all in the magnets Fe and FeSn, at 1.7 and 2.6 times the measured."}, "notes": ["BoltzTraP2 interpolated the bands from 145 irreducible k-points. The sums over the Fermi surface are at 300 K, without spin–orbit coupling. The plasma frequency is Drude's, unscreened. All electrons are taken to have one mean free path λ, which isn't calculated. Correlations that make electrons heavier are left out.", "These are the figures of the magnetic order that is given, and can change much with that order.", "The remaining notes are on the crystal's structure and ground state.", "Without a U, r²SCAN can turn an insulating oxide or halide with moments into a metal.", "r²SCAN can give a metal moments that are too large, or that the real one lacks, and can choose the wrong order."], "caution": "The crystal's structure or ground state is in some doubt; see the notes after the results.", "values": {"plasma_frequency_eV": 2.75, "rms_fermi_velocity_1e5_m_per_s": 3.89, "resistivity_times_mean_free_path_1e-16_ohm_m2": 25.6, "spin_polarisation_of_current_percent": -13}, "structure": {"cell": {"a": 8.353}, "sites": [["Ag", "4a", 0, 0, 0], ["Ba", "8c", 0.25, 0.25, 0.25], ["Te", "4b", 0.5, 0.5, 0.5], ["O", "24e", 0.2681, 0, 0]], "relaxed_in": "r²SCAN", "starting_structure": "a calculated one from the Alexandria database"}, "ground_state": {"method": "r²SCAN", "program": "dft", "energy_above_hull_meV_per_atom": 7, "magnetic_order": "ferromagnetic", "kind_of_order_is_decided_in_this_method": false}, "notes_on_the_results": {"notes": ["The mean plasma frequency is 1.81 eV for the majority spin and 2.06 eV for the minority spin, which add in squares. In these sums the two spins have 0.13 and 0.15 states per eV and atom, with root-mean-square velocities of 3.81 and 3.96 × 10⁵ m/s. With one relaxation time, the current's spin polarisation is 13%, in favour of the minority spin.", "The remaining notes are on the crystal's structure and ground state.", "The crystal lies 7 meV per atom above another structure of this formula, one from our own calculations in space group I4/m.", "The magnetic order is undecided, since the lowest states are too close to rank with confidence."]}, "run_times": {"this_property": ["r²SCAN single point with band energies (10 atoms, 9×9×9 k-mesh, bands at 29 k-points, spin-polarised): 31 s on 4 vCPUs (Intel Xeon).", "r²SCAN single point with band energies, 4 runs (10 atoms, 9×9×9 k-mesh, spin-polarised): from 9 s (bands at 56 k-points) to 23 s (bands at 320 k-points) on 16 vCPUs (AMD EPYC), summing to 66 s.", "BoltzTraP2, band interpolation and Boltzmann transport, 3 runs (10 atoms, 4 bands): from 3 s (29 irreducible k-points) to 4 s (145 irreducible k-points) on 4 vCPUs (AMD EPYC), summing to 10 s.", "Together these used 20 vCPU-minutes."]}}